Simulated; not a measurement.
{"formula": "LaYPd4Ga2", "space_group": "Pmc2_1", "property": "relaxed structure and formation energy", "method": {"name": "r²SCAN", "program": "dft", "known_error": "On alloys and other crystals with few anions or none in our tests, it missed measured formation enthalpies by 0.05 eV per atom and volumes by 1.5% on average. Its competing phases and elements may have used any of our builds. Put on one zero, their energies agreed within 0.13 meV per atom in nine of ten, but about one magnetic run in fifty ended in another state."}, "notes": ["A learned potential took the relaxation's first steps, and DFT finished it. No distortion of lower symmetry was looked for, except any that an order of spins or orbitals brings, so the crystal may be unstable against one.", "The hull is built from a list of measured and predicted phases of these elements, in the same method. Most of those were relaxed by a learned potential and then loosely by DFT, which in a few left the potential's cell as it was.", "In our tests the cohesive energies of 22 transition metals missed by 0.4 eV per atom on average, and a compound carries its elements' errors in proportion.", "The states at the Fermi level are averaged over about 0.1 eV.", "A label such as Pd1 counts that element's sites, in the structure's order.", "Our list of phases has no other structure of this formula, so none was compared."], "values": {"formation_energy_eV_per_atom": -0.904, "energy_above_hull_meV_per_atom": 5, "cohesive_energy_eV_per_atom": 4.67, "band_gap_eV": 0.0, "states_at_fermi_level_per_eV_per_atom": 0.41, "unenhanced_sommerfeld_coefficient_mJ_per_K2_per_mol_of_atoms": 0.97, "density_g_per_cm3": 8.65, "volume_Å3_per_atom": 19.02, "magnetic_order": "none", "dimensions_of_bonding": 3, "is_polar": true, "nearest_neighbours_Å": {"Pd–Ga": 2.55, "Y–Pd": 2.99, "La–Ga": 3.07}, "neighbours": {"La": "3 Ga (1 at 3.07, 1 at 3.10 and 1 at 3.14 Å), 10 Pd at 3.07 to 3.63 Å and 2 La at 3.92 Å [2 more Ga at 3.78 Å]", "Y": "8 Pd at 2.99 to 3.25 Å and 3 Ga (1 at 3.08, 1 at 3.11 and 1 at 3.12 Å)", "Pd1": "3 Ga (1 at 2.55, 1 at 2.58 and 1 at 2.63 Å), 4 Pd at 2.84 to 3.26 Å, 2 Y at 2.99 and 3.06 Å and 2 La at 3.13 and 3.34 Å", "Pd2": "3 Ga (1 at 2.56, 1 at 2.58 and 1 at 2.69 Å), 4 Pd at 2.75 to 3.26 Å, 2 Y at 3.01 and 3.25 Å and 2 La at 3.07 and 3.12 Å", "Ga1": "6 Pd (2 at 2.55, 2 at 2.58 and 2 at 2.63 Å) and 3 La (1 at 3.07, 1 at 3.10 and 1 at 3.14 Å)", "Ga2": "6 Pd (2 at 2.56, 2 at 2.58 and 2 at 2.69 Å) and 3 Y (1 at 3.08, 1 at 3.11 and 1 at 3.12 Å)"}, "shortest_distances_of_other_pairs_Å": {"Y–Y": 3.91, "Ga–Ga": 3.91, "La–Y": 3.97}, "lowest_mixture_of_other_formulas": [{"formula": "LaPd2Ga", "space_group": "Pnma", "share_of_atoms": 0.5, "formation_energy_eV_per_atom": -0.898, "structure_is_from": "the Materials Project"}, {"formula": "YPd2Ga", "space_group": "Pnma", "share_of_atoms": 0.5, "formation_energy_eV_per_atom": -0.921, "structure_is_from": "the Materials Project"}], "energy_above_that_mixture_meV_per_atom": 5}, "structure": {"cell": {"a": 7.079, "b": 5.743, "c": 7.486}, "sites": [["La", "2a", 0, 0.101, 0], ["Y", "2b", 0.5, 0.4026, 0.0653], ["Pd", "4c", 0.201, 0.3475, 0.3571], ["Pd", "4c", 0.3059, 0.1737, 0.714], ["Ga", "2a", 0, 0.402, 0.6504], ["Ga", "2b", 0.5, 0.1011, 0.4106]], "relaxed_in": "r²SCAN", "before_relaxation": {"source": "a guess, made by putting other elements into another crystal's structure, and relaxing or resizing it with learned potentials", "space_group": "Pmc2_1", "cell": {"a": 7.068, "b": 5.726, "c": 7.484}, "sites": [["La", "2a", 0, 0.1005, 0], ["Y", "2b", 0.5, 0.4024, 0.0695], ["Pd", "4c", 0.2027, 0.3501, 0.3597], ["Pd", "4c", 0.3037, 0.1673, 0.715], ["Ga", "2a", 0, 0.4036, 0.6503], ["Ga", "2b", 0.5, 0.1008, 0.4169]]}}, "notes_on_the_results": {"notes": ["The formation energy is relative to double hcp La, hcp Y (ferromagnetic in r²SCAN, unlike the real metal; the moments lower that metal by about 40 meV per Y atom), fcc Pd (ferromagnetic in r²SCAN, unlike the real metal; the moments lower that metal by about 10 meV per Pd atom) and α-Ga.", "The relaxed crystal is itself among the listed phases, one built by analogy with a form of CeYPd₄Ga₂.", "No lower state came from starting with parallel spins."]}, "run_times": {"relaxation_and_ground_state": ["The learned potential PET-MAD, first guess at the structure, which DFT may not use (16 atoms): 10 s on 4 vCPUs (AMD EPYC).", "r²SCAN single point, 2 runs (16 atoms): 30 s (120 k-points, light settings) and 31 s (36 k-points, spin-polarised) on 4 vCPUs (AMD EPYC).", "r²SCAN single point, 3 runs (16 atoms): from 19 s (120 k-points, spin-polarised, light settings) to 23 s (300 k-points) on 16 vCPUs, summing to 63 s.", "r²SCAN relaxation (16 atoms, 120 k-points, 5 steps): 23 s on 16 vCPUs (AMD EPYC).", "r²SCAN single point with band energies (16 atoms, 160 k-points, bands at 148 k-points): 33 s on 16 vCPUs (AMD EPYC).", "Together these used 36 vCPU-minutes."]}}